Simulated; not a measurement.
{"formula": "RbY(TeO3)2", "space_group": "Pnma", "property": "relaxed structure and ground state", "method": {"name": "PBE0", "program": "dft", "in_general": "The crystal is relaxed with density functional theory in a plane-wave PAW code, using PBE0, a hybrid functional with a quarter of exact exchange, with spin. DFT starts from a learned potential's guess (PET-MAD or PET-OMat) where that lies near the starting structure, and from the starting structure too where the guess goes far. A few collinear magnetic orders are tried wherever a moment survives, and the relaxation keeps the starting symmetry unless such an order lowers it. All this is at 0 K, for perfectly ordered crystals, without zero-point energy, spin–orbit coupling, a Hubbard U or long-range dispersion forces. Here r²SCAN relaxes each crystal first and searches its magnetic orders. PBE0 then relaxes it again on a coarser k-mesh, and its energy is corrected to the usual mesh by the change that r²SCAN shows between the two. In HSE06, where we tested it, that leaves an error of about 2 meV per atom in an insulator, and up to 20 in a metal. Where both functionals give a crystal no moments and a gap of over 0.15 eV, and r²SCAN shows that the coarser mesh displaces its structure, that is corrected in the same way."}, "values": {"volume_Å3_per_atom": 18.89, "density_g_per_cm3": 4.62, "formation_energy_eV_per_atom": -1.916, "band_gap_eV": 5.19, "least_direct_gap_eV": 5.19, "magnetic_order": "none"}, "structure": {"cell": {"a": 13.937, "b": 6.026, "c": 8.996}, "sites": [["Rb", "4c", 0.1253, 0.25, -0.0046], ["Y", "4c", 0.4008, 0.25, 0.7978], ["Te", "4c", 0.197, 0.25, 0.5131], ["Te", "4c", 0.4295, 0.25, 0.2113], ["O", "4c", 0.3247, 0.25, 0.5742], ["O", "4c", 0.4758, 0.25, 0.0191], ["O", "8d", 0.0011, 0.5149, 0.7896], ["O", "8d", 0.2026, 0.0117, 0.3832]], "relaxed_in": "PBE0", "starting_structure": "a measured one from the Crystallography Open Database", "before_relaxation": {"space_group": "Pnma", "cell": {"a": 13.728, "b": 6.041, "c": 8.632}, "sites": [["Rb", "4c", 0.1349, 0.25, 0.0065], ["Y", "4c", 0.4079, 0.25, 0.7876], ["Te", "4c", 0.1952, 0.25, 0.5048], ["Te", "4c", 0.4224, 0.25, 0.2177], ["O", "4c", 0.3275, 0.25, 0.5574], ["O", "4c", 0.4779, 0.25, 0.0215], ["O", "8d", 0.0092, 0.5141, 0.8013], ["O", "8d", 0.1981, 0.0138, 0.3682]]}}, "measured": ["Measured at 298 K: a = 13.728 Å, b = 6.041 Å and c = 8.632 Å (Kim et al., Inorganic Chemistry, 2014; COD 4341955). The relaxed volume is 5.5% larger. In the measured cell, the relaxed fractional coordinates put every atom within 0.17 Å of its measured place."], "notes_on_the_results": {"notes": ["Relaxed RbY(TeO₃)₂: space group Pnma, 40 atoms in the primitive cell, 18.89 Å³ per atom, 4.62 g/cm³", "Neighbours: Rb has 8 O at 2.98 to 3.17 Å. Y has 6 O (1 at 2.25, 2 at 2.26 and 3 at 2.27 Å) [YO₆ octahedron]. Te1 and Te2 have 3 O at 1.85 to 1.86 Å [TeO₃ trigonal pyramid]. O1 and O3 have 1 Te at 1.85 to 1.86 Å, 1 Y at 2.26 to 2.27 Å and 2 Rb at 2.98 to 3.17 Å. O2 has 1 Te at 1.85 Å and 1 Y at 2.25 Å. O4 has 1 Te at 1.85 Å, 1 Y at 2.27 Å and 1 Rb at 3.04 Å.", "Formation energy: −1.916 eV per atom, from bcc Rb (space group Im-3m), hcp Y (space group P6_3/mmc, ferromagnetic in the lowest state that our search found in PBE0, unlike the real metal), trigonal Te (space group P3_121) and O₂ molecules.", "Magnetism: no moments.", "r²SCAN had relaxed the crystal to 18.18 Å³ per atom.", "Band gap (PBE0): 5.19 eV, direct, at Γ. On this structure r²SCAN's gap is 3.66 eV, and direct."]}, "run_times": {"this_calculation": ["The learned potential PET-MAD, first guess at the structure, which DFT may not use (40 atoms): 11 s on 4 vCPUs (Intel Xeon).", "r²SCAN single point, 3 runs (40 atoms): from 16 s (12 k-points, spin-polarised) to 21 s (48 k-points) on 16 vCPUs, summing to 54 s.", "r²SCAN single point (40 atoms, 6 k-points): 24 s on 4 vCPUs (Intel Xeon).", "r²SCAN relaxation (40 atoms, 12 k-points, 6 steps): 13 s on 16 vCPUs (AMD EPYC).", "PBE0 relaxation (40 atoms, 6 k-points, 7 steps): 1.8 min on 16 vCPUs (AMD EPYC).", "r²SCAN single point with band energies, 2 runs (40 atoms, 12 k-points): 8 s (bands at 7 k-points) and 41 s (bands at 80 k-points) on 16 vCPUs.", "PBE0 single point (40 atoms, 8 k-points): 18 s on 32 vCPUs (AMD EPYC).", "Together these used 71 vCPU-minutes."]}}